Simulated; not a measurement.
{"formula": "Gd3ScO6", "space_group": "Cmc2_1", "property": "electronic permittivity and Born charges", "method": {"name": "HSE06 perturbation theory, with the ions held, on the structure from r²SCAN, in its magnetic order", "program": "dft", "known_error": "In our tests of HSE06 on 15 magnetic insulators, beside four in which it gave no value or didn't finish, the electronic permittivity was typically 6% from the measured one, and no crystal's mean error was much over 10%, except in two compounds of Eu, whose values were 20 and 51% too high."}, "notes": ["The indices and the reflectance, at normal incidence, hold well below the gap and above the vibrations, and the polarisability is by Clausius and Mossotti's relation. A single permittivity is a mean over directions, and the single index and the reflectance follow from the mean electronic permittivity. The principal indices are listed lowest first, and the birefringence is their spread.", "Tensors have x along a and y in the plane of a and b, and a Born tensor is that of the atom at its site's listed position, with a row for each direction of the field. An element's sites are numbered in the structure's order.", "The structure's stability wasn't tested in HSE06.", "The remaining notes are on the crystal's structure and ground state.", "The gap in r²SCAN is typically 20 to 30% too narrow, by our tests.", "r²SCAN can choose the wrong magnetic order, or give one to a crystal that really has none."], "caution": "The crystal's structure or ground state is in some doubt; see the notes after the results.", "values": {"electronic_permittivity": 3.96, "refractive_index": 1.99, "principal_refractive_indices": [1.971, 1.982, 2.017], "birefringence": 0.045, "reflectance_below_the_gap": 0.11, "electronic_polarisability_Å3_per_formula_unit": 16.7, "electronic_permittivity_tensor": [[3.93, 0, 0], [0, 3.89, 0], [0, 0, 4.07]], "born_charges_e": [{"site": "Gd1", "mean": 3.81, "tensor": [[3.61, 0, 0], [0, 3.88, 0], [0, 0.07, 3.94]]}, {"site": "Gd2", "mean": 3.87, "tensor": [[4.02, 0.26, 0.32], [0.23, 3.77, -0.11], [0.21, 0.01, 3.81]]}, {"site": "Sc", "mean": 3.45, "tensor": [[2.95, 0, 0], [0, 3.22, -0.17], [0, 0.02, 4.17]]}, {"site": "O1", "mean": -2.55, "tensor": [[-2.15, 0, 0], [0, -2.49, -0.36], [0, -0.43, -3.01]]}, {"site": "O2", "mean": -2.47, "tensor": [[-2.33, 0, 0], [0, -2.53, -0.13], [0, -0.18, -2.55]]}, {"site": "O3", "mean": -2.45, "tensor": [[-2.43, 0.52, -0.13], [0.55, -2.55, -0.22], [-0.08, -0.21, -2.37]]}, {"site": "O4", "mean": -2.54, "tensor": [[-2.64, -0.05, -0.14], [-0.05, -2.26, -0.14], [-0.05, -0.1, -2.71]]}]}, "structure": {"cell": {"a": 9.063, "b": 11.091, "c": 5.597}, "sites": [["Gd", "4a", 0, 0.1033, 0], ["Gd", "8b", 0.1993, 0.3877, 0.0514], ["Sc", "4a", 0, 0.3392, 0.5671], ["O", "4a", 0, 0.2777, 0.2264], ["O", "4a", 0, 0.4827, 0.8234], ["O", "8b", 0.1548, 0.25, 0.7412], ["O", "8b", 0.1599, 0.0135, 0.2743]], "relaxed_in": "r²SCAN", "starting_structure": "a calculated one from the Open Quantum Materials Database"}, "ground_state": {"method": "r²SCAN", "program": "dft", "energy_above_hull_meV_per_atom": 58, "magnetic_order": "antiferromagnetic", "kind_of_order_is_decided_in_this_method": false}, "notes_on_the_results": {"notes": ["The remaining notes are on the crystal's structure and ground state.", "The crystal lies 58 meV per atom above another structure of this formula, one built by analogy with a form of Ho₃ScO₆, in space group R-3.", "The magnetic order is undecided, since the lowest states are too close to rank with confidence.", "The gap depends on the order: in r²SCAN and on the same k-points, another state, with a net moment of 7.0 μB per formula unit, has a gap that is 0.08 eV narrower."]}, "run_times": {"this_property": ["HSE06 single point (20 atoms, 8 k-points, spin-polarised): 34 s on 16 vCPUs (AMD EPYC).", "HSE06 DFPT permittivity and Born charges with their ground state (20 atoms, 8 k-points, further k-points of its own for the field's response, spin-polarised): 5.7 min on 16 vCPUs (AMD EPYC).", "Together these used 1.7 vCPU-hours."]}}